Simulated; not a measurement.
{"formula": "CdGeAsP", "space_group": "Cc", "property": "Seebeck coefficient against doping and temperature", "of": {"carriers": "holes"}, "method": {"name": "Boltzmann equation at a constant relaxation time, on r²SCAN's bands with spin–orbit coupling", "program": "The DFT code and BoltzTraP2 26.3.1", "known_error": "In our tests on 18 doped crystals with gaps under 1 eV in r²SCAN, it missed 76 measured coefficients by 24 μV/K in the median, and nine in ten by under 100."}, "notes": ["BoltzTraP2 interpolated the bands from 416 k-points that symmetry leaves distinct, and misses further points near the edges by about 7 meV.", "Each mass is that of one parabolic band with as many holes and the same conductivity or Seebeck coefficient. Those are of the holes alone, and count the undoped crystal's own among them.", "The values without an axis are for grains of all orientations side by side. In so low a symmetry the axes are the conductivity's principal ones, which are found anew at each doping and temperature.", "While one sign of carrier conducts, the coefficient depends on how the relaxation time changes with energy, and not on its length. The second set of values has scattering in proportion to the density of states, which in doped crystals missed measurements by more, nearly always falling short, and sometimes had the wrong sign.", "Doping only moves the Fermi level in the static crystal's bands, which is crude at 10²¹ per cm³. Phonon drag and polarons are left out, and whether the crystal can be so doped or so heated isn't calculated."], "caution": "Some of these results are doubtful; see the notes after them.", "structure": {"cell": {"a": 8.302, "b": 8.304, "c": 6.871, "beta": 126.49}, "sites": [["Cd", "4a", 0, 0.1343, 0], ["Ge", "4a", 0.0128, 0.3795, 0.5005], ["As", "4a", 0.1481, 0.1378, 0.7493], ["P", "4a", 0.1182, 0.3931, 0.2513]], "relaxed_in": "r²SCAN", "starting_structure": "a calculated one from the Open Quantum Materials Database"}, "values": {"net_doping_per_cm3": [1e+18, 1e+19, 1e+20, 1e+21], "seebeck_coefficient_microvolt_per_K": {"300 K": [342, 181, 98, 45], "600 K": [516, 329, 183, 86], "900 K": [395, 425, 252, 118]}, "seebeck_coefficient_with_scattering_by_density_of_states_microvolt_per_K": {"300 K": [237, 74, 17, 5], "600 K": [359, 183, 55, 11], "900 K": [-326, 218, 106, 23]}, "seebeck_coefficient_by_axis_microvolt_per_K": {"best conducting": {"300 K": [317, 156, 83, 48], "600 K": [483, 298, 161, 89], "900 K": [390, 398, 231, 122]}, "second": {"300 K": [385, 217, 105, 44], "600 K": [544, 354, 191, 85], "900 K": [402, 437, 257, 115]}, "third": {"300 K": [377, 210, 114, 43], "600 K": [549, 360, 207, 82], "900 K": [395, 451, 273, 118]}}, "conductivity_over_relaxation_time_1e18_per_ohm_m_s": {"300 K": [0.11, 0.92, 6.5, 44], "600 K": [0.073, 0.7, 5.9, 42], "900 K": [0.073, 0.56, 5.1, 38]}, "conductivity_over_relaxation_time_by_axis_1e18_per_ohm_m_s": {"best conducting": {"300 K": [0.2, 1.5, 8.3, 49], "600 K": [0.11, 0.98, 7.2, 46], "900 K": [0.089, 0.69, 5.9, 41]}, "second": {"300 K": [0.066, 0.65, 6.2, 42], "600 K": [0.06, 0.59, 5.6, 40], "900 K": [0.066, 0.51, 4.8, 37]}, "third": {"300 K": [0.06, 0.57, 5.0, 42], "600 K": [0.053, 0.53, 5.0, 40], "900 K": [0.063, 0.48, 4.6, 36]}}, "undoped_seebeck_coefficient_microvolt_per_K": {"600 K": -356, "900 K": -244}, "undoped_seebeck_coefficient_with_scattering_by_density_of_states_microvolt_per_K": {"600 K": -533, "900 K": -348}, "undoped_seebeck_coefficient_by_axis_microvolt_per_K": {"best conducting": {"600 K": -312, "900 K": -233}, "second": {"600 K": -376, "900 K": -256}, "third": {"600 K": -395, "900 K": -247}}, "undoped_conductivity_over_relaxation_time_1e18_per_ohm_m_s": {"600 K": 0.0048, "900 K": 0.076}, "undoped_conductivity_over_relaxation_time_by_axis_1e18_per_ohm_m_s": {"best conducting": {"600 K": 0.0058, "900 K": 0.088}, "second": {"600 K": 0.0043, "900 K": 0.07}, "third": {"600 K": 0.0043, "900 K": 0.07}}, "undoped_carriers_of_each_sign_per_cm3": {"600 K": 1.1e+16, "900 K": 2.2e+17}, "fermi_level_below_the_valence_band_top_eV": {"300 K": [-0.03, 0.04, 0.15, 0.37], "600 K": [-0.15, -0.03, 0.12, 0.35], "900 K": [-0.31, -0.14, 0.06, 0.32]}, "conductivity_mass_in_electron_masses": {"300 K": [0.26, 0.31, 0.43, 0.64], "600 K": [0.39, 0.4, 0.48, 0.67], "900 K": [0.5, 0.51, 0.55, 0.74]}, "seebeck_mass_in_electron_masses": {"300 K": [0.31, 0.38, 0.76, 1.5], "600 K": [0.6, 0.64, 0.89, 1.5], "900 K": [0.91, 0.93, 1.1, 1.5]}, "highest_power_factor_over_relaxation_time_1e10_W_per_m_K2_s": {"300 K": 9.1, "600 K": 31, "900 K": 54}, "doping_at_that_power_factor_per_cm3": {"300 K": 1e+21, "600 K": 9e+20, "900 K": 9e+20}, "seebeck_coefficient_at_that_power_factor_microvolt_per_K": {"300 K": 45, "600 K": 90, "900 K": 126}, "with_a_coefficient_of_at_least_100_microvolt_per_K": {"highest_power_factor_over_relaxation_time_1e10_W_per_m_K2_s": {"300 K": 6.1, "600 K": 30}, "doping_at_that_power_factor_per_cm3": {"300 K": 9e+19, "600 K": 7e+20}, "seebeck_coefficient_at_that_power_factor_microvolt_per_K": {"300 K": 100, "600 K": 101}}, "gap_of_these_bands_eV": 0.63}, "ground_state": {"method": "r²SCAN", "program": "dft", "energy_above_hull_meV_per_atom": 3, "magnetic_order": "none"}, "notes_on_the_results": {"notes": ["The undoped crystal's own electrons and holes change the coefficient by 10 μV/K or more up to 10¹⁸ per cm³ at 900 K, and the second set's often at heavier doping and lower temperature too. Those values hang on the gap, and on giving electrons and holes the same relaxation time. r²SCAN usually makes a gap too narrow. HSE06 gives these bands a gap of 1.06 eV.", "The bands have a gap of 0.63 eV, against a gap of 0.65 eV without spin–orbit coupling.", "Within 0.3 eV of their top, the valence bands have maxima at Γ (one valley) and at Γ (one valley, 0.21 eV lower).", "The undoped values hang on the gap, and the coefficient above all on the assumption that electrons and holes have the same relaxation time. At 600 K they hold only for a perfect crystal, since a real one's defects can outnumber so few carriers. At 300 K the gap is too wide for the sums to give them.", "The highest power factor is sought among the dopings of 10¹⁷ to 10²¹ per cm³ that give the coefficient the carriers' own sign, and leave the Fermi level within 0.5 eV of the gap. At 300 K it is still rising at one of those limits. At 300 and 600 K its coefficient is under 100 μV/K in size, so the carriers' own conduction of heat would leave a poor thermoelectric.", "The remaining notes are on the crystal's structure and ground state.", "At its size, the gap in r²SCAN is typically 20 to 40% too narrow, by our tests, and can be under half the real one."]}, "run_times": {"this_property": ["r²SCAN+SOC single point with band energies, 4 runs (8 atoms, 5×5×5 k-mesh): from 27 s (bands at 75 k-points) to 51 s (bands at 164 k-points) on 16 vCPUs (AMD EPYC), summing to 2.6 min.", "BoltzTraP2, band interpolation and Boltzmann transport (8 atoms, 10 bands, 416 irreducible k-points): 24 s on 4 vCPUs (AMD EPYC).", "BoltzTraP2, band interpolation and search for valleys (8 atoms, 10 bands, 416 irreducible k-points): 23 s on 4 vCPUs (AMD EPYC).", "Together these used 44 vCPU-minutes."]}}